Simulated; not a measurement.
{"formula": "MgAg7", "space_group": "Fm-3m", "property": "optical response and colour of a metal", "method": {"name": "r²SCAN", "program": "dft", "known_error": "In our tests on 21 metals, its reflectance near 633 nm missed the measured one by 4 percentage points in the median, but by 19 to 28 in copper, TiN and AuAl₂, and in an earlier test by 38 in VN."}, "notes": ["The spectrum is that of independent particles, without local fields or spin–orbit coupling. The free electrons' damping isn't calculated, but taken as 0.1 eV. The transitions between bands are smeared by 0.1 eV, and their lifetimes, which would smooth peaks and dips, are left out.", "A reflectance is a flat surface's at normal incidence, and the colour is that of its mirror reflection in daylight. They and ε are means over polarisations. The film is free-standing and has that mean ε, and the sunlight is AM1.5G. The sphere is far smaller than the wavelength, and a value for a range is a mean over photon energy. The dip is the lowest clear local minimum from 390 to 750 nm, and its place is only rough.", "r²SCAN puts the filled d bands of Ag too high, so any transitions from them begin too low, in a true metal by some tenths of an eV.", "The lowest plasmon is taken as the first energy at which ε₁ rises through zero with an ε₂ under 2, or under 5 if that zero is sharp. The strongest peak of energy loss can lie far higher."], "values": {"unscreened_plasma_energy_of_free_electrons_eV": 8.55, "lowest_plasmon_eV": 7.12, "interband_onset_eV": null, "reflectance_percent": {"450 nm": 87, "550 nm": 93, "633 nm": 95, "650 nm": 95}, "permittivity_at_633_nm": {"ε1": -17, "ε2": 2.1}, "dip_in_reflectance": {"wavelength_nm": 390, "reflectance_percent": 33}, "interband_ε2": {"0.5 eV": 23, "0.75 eV": 6.5, "1 eV": 3.1, "1.25 eV": 1.9, "1.5 eV": 1.4, "2 eV": 1.1, "3 eV": 1.9, "5 eV": 3.9}, "plasmonic_quality_−ε1/ε2_at_633_nm": 8.3, "colour_CIELAB": {"L*": 97, "a*": -2, "b*": 7, "C*": 8}, "sunlight_absorbed_by_an_opaque_piece_percent": 9, "daylight_through_a_10_nm_film_percent": 57, "absorption_of_a_small_sphere_in_water_um2_per_um3": {"400 to 700 nm": 48, "700 to 1350 nm": 0.53}, "mean_interband_ε2_from_800_to_2500_nm": 5.1}, "structure": {"cell": {"a": 8.223}, "sites": [["Mg", "4a", 0, 0, 0], ["Ag", "4b", 0.5, 0.5, 0.5], ["Ag", "24d", 0, 0.25, 0.25]], "relaxed_in": "r²SCAN", "starting_structure": "a calculated one from the Alexandria database"}, "ground_state": {"method": "r²SCAN", "program": "dft", "energy_above_hull_meV_per_atom": 14, "magnetic_order": "none"}, "notes_on_the_results": {"notes": ["With the transitions between bands, the lowest plasmon lies at 7.12 eV, where the mean ε₁ rises through zero and ε₂, with the free electrons' part, is 1.9.", "Up to 8 eV, the mean ε₂ of the transitions between bands has a local peak of 5.2 at 3.7 eV. It is already over 1 at 0.3 eV, the lowest energy that is looked at, so no onset is given. But it falls under 1 higher up. Counting only energies below 5 eV, it stays there longest from 2.15 eV, and that stretch ends at 2.89 eV. A clear window, in which it stays under 1 just above the plasmon, is looked for only where the plasmon lies under 5 eV.", "Between 0.5 and 5 eV, a small sphere of it in water absorbs with its most prominent peak at 2.84 eV, where its cross-section for each volume is 287 μm² per μm³ and ε is −3.7 + 1.0i. The sphere's plasmon needs ε₁ near −3.5 and a small ε₂."]}, "run_times": {"this_property": ["r²SCAN single point with independent-particle optics (8 atoms, 432 k-points, 42 empty bands, k·p interpolation between the k-points): 4.2 min on 4 vCPUs (Intel Xeon)."]}}